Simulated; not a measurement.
{"formula": "LiLa2MoO6", "space_group": "P2_1/c", "property": "relaxed structure and formation energy", "method": {"name": "r²SCAN+U (U = 2.7 eV on Mo)", "program": "dft", "known_error": "On oxides and halides with a U in our tests, it missed measured formation enthalpies by 0.03 eV per atom and volumes by 1% on average. Its competing phases and elements may have used any of our builds. Put on one zero, their energies agreed within 0.13 meV per atom in nine of ten, but about one magnetic run in fifty ended in another state."}, "notes": ["A learned potential took the relaxation's first steps, and DFT finished it. No distortion of lower symmetry was looked for, except any that an order of spins or orbitals brings, so the crystal may be unstable against one.", "The hull is built from a list of measured and predicted phases of these elements, in the same method. Most of those were relaxed by a learned potential and then loosely by DFT, which in a few left the potential's cell as it was.", "The energies of the metals with a U, and of O₂, F₂ and Cl₂, each have a shift that is fitted to measured formation enthalpies.", "A label such as O1 counts that element's sites, in the structure's order.", "The formation energy is relative to bcc Li, double hcp La, Mo's fitted energy and O₂'s fitted energy.", "Our list of phases has no other structure of this formula, so none was compared.", "The gap in r²SCAN+U may be too narrow, but a U on Mo or W can also open a gap in a crystal that is really a metal.", "r²SCAN+U can choose the wrong magnetic order, or give one to a crystal that really has none.", "A U can give moments to a compound with one d electron that really has none, as it does the metal SrVO₃, and VO₂, whose ions really pair."], "caution": "Some of these results are doubtful; see the notes after them.", "structure": {"cell": {"a": 5.585, "b": 5.666, "c": 9.655, "beta": 124.3}, "sites": [["Li", "2a", 0, 0, 0], ["La", "4e", 0.2359, 0.0512, 0.7445], ["Mo", "2d", 0.5, 0, 0.5], ["O", "4e", 0.1636, 0.1939, 0.4541], ["O", "4e", 0.269, 0.7228, 0.4537], ["O", "4e", 0.3444, 0.0242, 0.2562]], "relaxed_in": "r²SCAN+U (U = 2.7 eV on Mo)", "before_relaxation": {"source": "a measured one from the Crystallography Open Database", "space_group": "P2_1/c", "cell": {"a": 5.59, "b": 5.693, "c": 9.639, "beta": 125.19}, "sites": [["Li", "2a", 0, 0, 0], ["La", "4e", 0.2393, 0.051, 0.7485], ["Mo", "2d", 0.5, 0, 0.5], ["O", "4e", 0.1719, 0.1931, 0.458], ["O", "4e", 0.2617, 0.7183, 0.4534], ["O", "4e", 0.3435, 0.0205, 0.2589]]}}, "values": {"formation_energy_eV_per_atom": -3.033, "energy_above_hull_meV_per_atom": 0, "band_gap_eV": 1.3, "gap_is_direct": false, "least_direct_gap_eV": 1.34, "density_g_per_cm3": 6.27, "volume_Å3_per_atom": 12.62, "magnetic_order": "ferromagnetic", "kind_of_order_is_decided_in_this_method": true, "net_moment_μB_per_formula_unit": 1.0, "dimensions_of_bonding": 3, "is_polar": false, "nearest_neighbours_Å": {"Mo–O": 1.92, "Li–O": 2.12, "La–O": 2.39}, "neighbours": {"Li": "6 O (4 at 2.12 and 2 at 2.19 Å) [LiO₆ octahedron]", "La": "8 O at 2.39 to 2.83 Å [2 more O at 3.27 to 3.31 Å]", "Mo": "6 O (2 at 1.92 and 4 at 2.00 Å) [MoO₆ octahedron]", "O1": "1 Mo at 2.00 Å, 1 Li at 2.12 Å and 3 La (1 at 2.40, 1 at 2.70 and 1 at 2.72 Å)", "O2": "1 Mo at 1.92 Å, 1 Li at 2.19 Å and 3 La (1 at 2.47, 1 at 2.68 and 1 at 2.83 Å)", "O3": "1 Mo at 2.00 Å, 1 Li at 2.12 Å and 2 La at 2.39 and 2.47 Å"}, "shortest_distances_of_other_pairs_Å": {"Li–La": 3.2, "La–Mo": 3.26, "La–La": 3.91, "Li–Mo": 3.98}, "lowest_mixture_of_other_formulas": [{"formula": "La3MoO7", "space_group": "P2_12_12_1", "share_of_atoms": 0.688, "formation_energy_eV_per_atom": -3.321, "structure_is_from": "the Materials Project"}, {"formula": "Li4MoO5", "space_group": "C2/c", "share_of_atoms": 0.25, "formation_energy_eV_per_atom": -2.256, "structure_is_from": "OQMD"}, {"formula": "LaMoO3", "space_group": "Pnma", "share_of_atoms": 0.062, "formation_energy_eV_per_atom": -2.956, "structure_is_by_analogy": true}], "energy_above_that_mixture_meV_per_atom": -1}, "measured": ["Measured at 295 K: a = 5.590 Å, b = 5.693 Å, c = 9.639 Å and β = 125.19° (Tortelier and Gougeon, Acta Crystallographica C, 1996; COD 2004602). The relaxed volume is 0.7% larger. In the measured cell, the relaxed fractional coordinates put every atom within 0.05 Å of its measured place.", "The measured Weiss temperature is −45 K, from the Curie regime above about 150 K, from the magnetic susceptibility (quoted by Chen et al., arXiv:1009.5115, 2010).", "Measured: volume 12.54 Å³/atom (295 K, diffraction)."], "notes_on_the_results": {"notes": ["Through its 6 O, Li shares faces with 2 La, edges with 4 La, and corners with 2 La and 6 Mo. Through its 8 O, La shares faces with 1 Li and 1 Mo, edges with 2 Li, 4 La and 2 Mo, and corners with 1 Li, 6 La and 1 Mo. Through its 6 O, Mo shares faces with 2 La, edges with 4 La, and corners with 6 Li and 2 La.", "The Li₄MoO₅ in the mixture lies 11 meV per atom below a measured form, which is in space group P-1 (COD 1535531).", "The relaxed crystal is itself among the listed phases, one from the Materials Project, and the Materials Project or the COD lists a sample in its space group.", "Occupations of the d shells' natural orbitals, out of 1 for each spin, with U = 2.7 eV on Mo: Mo, majority 0.97, 0.41, 0.39, 0.34, 0.32 and minority 0.39, 0.38, 0.29, 0.28, 0.23.", "The electrons with a U may settle in several states, and this is the lowest that a search found in this cell.", "The band gap is indirect, from a point near k = (0.2, 0, −0.07) to the zone-boundary point k = (0.5, 0, 0). Both edges of the gap belong to the majority spin. The least direct gap within one spin lies at Γ. Here k is in the reciprocal axes of the conventional cell."]}, "run_times": {"relaxation_and_ground_state": ["r²SCAN+U single point, 7 runs (20 atoms): from 8 s (24 k-points, spin-polarised, light settings) to 30 s (36 k-points, spin-polarised) on 4 vCPUs, summing to 2.2 min.", "r²SCAN+U single point, 10 runs (spin-polarised): from 12 s (20 atoms, 36 k-points, light settings) to 52 s (40 atoms, 80 k-points) on 16 vCPUs (AMD EPYC), summing to 3.7 min.", "r²SCAN+U single point (20 atoms, 160 k-points, spin-polarised): 4 s on one H100 GPU.", "r²SCAN+U search for the lowest filling of the orbitals, 2 runs (20 atoms, 12 k-points, spin-polarised, light settings): 18 s to 3.4 min each on 4 vCPUs.", "r²SCAN+U relaxation (20 atoms, 36 k-points, spin-polarised, 17 steps): 31 s on 16 vCPUs (AMD EPYC).", "r²SCAN+U single point with band energies, 2 runs (20 atoms, 160 k-points, spin-polarised): 24 s (bands at 32 k-points) and 1.8 min (bands at 92 k-points) on 16 vCPUs (AMD EPYC).", "r²SCAN+U single point with band energies (20 atoms, 160 k-points, bands at 20 k-points, spin-polarised): 4 s on one H100 GPU.", "Together these used 2.1 vCPU-hours and 8 s of an H100."]}}